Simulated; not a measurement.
{"formula": "PtSeS", "space_group": "P3m1", "property": "lattice thermal conductivity", "of": {"temperature_K": 600}, "method": {"name": "the phonons' Boltzmann equation with three-phonon, four-phonon and isotope scattering, and wave-like tunnelling between branches, on forces from r²SCAN+rVV10", "program": "The DFT code, phono3py 4.13 and FourPhonon 1.3, with our own scripts for the force constants", "known_error": "In our test of r²SCAN+rVV10 near 300 K on 14 crystals of layers or chains, and none of molecules, it was typically a factor of 1.4 from the measured value, and mostly too high."}, "notes": ["Se and S are ordered here on sites with like surroundings, over which a real sample may mix them at random. The conductivity is the ordered model's. Scattering by disorder is left out, so the disordered alloy's may be several times lower, above all where it mixes unlike masses.", "The conductivity is a mean over directions, for the perfect lattice as it is at 0 K, whether or not that survives to this temperature.", "The force constants were fitted to the forces in 128 randomly displaced supercells, without the long-range forces of Born charges, for which the crystal's gap in r²SCAN+rVV10 is too narrow.", "Across weak bonds the value is the least sure: in three layered crystals, other random supercells moved it by 11 to 24%, and the ratio of the best direction to the worst by up to 37%.", "The strongest bonds set the cubic forces' share, which says little of a loosely held atom.", "The carriers' medians are weighted by the heat that each mode carries, and that of the free path needn't be the product of the other two. These medians follow whichever modes still carry the heat, so more scattering can raise them.", "The carriers' speed along a direction is only its part that way, and the figures that name no direction are of the mean.", "Branches are counted from the lowest at each wavevector.", "The phonons' mesh has 6,615 wavevectors, and a listed mode's share of the heat is that of all its equivalent wavevectors together. The modes nearest Γ also stand for the longer waves that the mesh misses, so their shares, and those of the lowest frequencies, depend on the mesh.", "The grains' walls are taken to scatter every phonon. The values by axis within one grain include tunnelling.", "Wavevectors q are in the reciprocal axes of the conventional cell.", "The values leave out spin–orbit coupling."], "caution": "The crystal's structure or ground state is in some doubt; see the notes after the results.", "structure": {"cell": {"a": 3.641, "c": 5.179}, "sites": [["Pt", "1a", 0, 0, 0], ["Se", "1b", "1/3", "2/3", 0.256], ["S", "1c", "2/3", "1/3", 0.7678]], "relaxed_in": "r²SCAN+rVV10", "starting_structure": "a calculated one from the Materials Project"}, "values": {"conductivity_W_per_m_K": 26, "conductivity_by_axis_W_per_m_K": {"a": 38, "b": 38, "c": 1.9}, "isotopically_pure_conductivity_W_per_m_K": 26, "conductivity_in_100_nm_grains_W_per_m_K": 15, "conductivity_by_axis_within_one_100_nm_grain_W_per_m_K": {"a": 22, "b": 22, "c": 1.0}, "frequency_below_which_heat_is_carried_in_100_nm_grains_cm-1": {"50%": 82, "90%": 130}, "percent_of_heat_by_the_lowest_three_branches_in_100_nm_grains": 98, "lattice_thermal_diffusivity_mm2_per_s": 13, "isochoric_heat_capacity_MJ_per_m3_K": 2.04, "heat_carriers": {"median_free_path_nm": 68, "median_speed_km_per_s": 2.8, "median_lifetime_ps": 16, "percent_of_heat_capacity_that_carries_half_the_heat": 5.2}, "heat_carriers_along_the_best_direction": {"median_speed_km_per_s": 2.4, "median_lifetime_ps": 16, "percent_of_heat_capacity_that_carries_half_the_heat": 3.4}, "heat_carriers_along_the_worst_direction": {"median_speed_km_per_s": 0.85, "median_lifetime_ps": 27, "percent_of_heat_capacity_that_carries_half_the_heat": 0.54}, "frequency_below_which_heat_is_carried_cm-1": {"50%": 76, "90%": 122}, "percent_of_heat_by_frequency_cm-1": {"0 to 20": 3, "20 to 40": 10, "40 to 60": 22, "60 to 80": 20, "80 to 100": 20, "100 to 120": 13, "120 to 140": 7, "over 140": 4}, "percent_of_heat_by_branch": {"1": 24, "2": 38, "3": 37, "4": 0, "5": 0, "6": 0, "7 to 9": 1}, "modes_that_carry_the_most_heat": [{"branch": 3, "at": "q = (1/21, 0, 1/15)", "equivalent_wavevectors": 6, "frequency_cm-1": 24, "speed_km_per_s": 4.4, "lifetime_ps": 140, "percent_of_heat": 1.5}, {"branch": 3, "at": "q = (1/21, 0, 0)", "equivalent_wavevectors": 6, "frequency_cm-1": 24, "speed_km_per_s": 4.8, "lifetime_ps": 71, "percent_of_heat": 1.1}, {"branch": 3, "at": "q = (1/21, 1/21, 1/15)", "equivalent_wavevectors": 12, "frequency_cm-1": 42, "speed_km_per_s": 4.5, "lifetime_ps": 53, "percent_of_heat": 0.9}, {"branch": 3, "at": "q = (2/21, 0, 1/15)", "equivalent_wavevectors": 6, "frequency_cm-1": 47, "speed_km_per_s": 4.6, "lifetime_ps": 100, "percent_of_heat": 0.9}, {"branch": 1, "at": "q = (0, 0, 1/15)", "equivalent_wavevectors": 2, "frequency_cm-1": 7, "speed_km_per_s": 1.7, "lifetime_ps": 1600, "percent_of_heat": 0.9}, {"branch": 3, "at": "q = (2/21, 0, 0)", "equivalent_wavevectors": 6, "frequency_cm-1": 48, "speed_km_per_s": 4.6, "lifetime_ps": 85, "percent_of_heat": 0.8}, {"branch": 2, "at": "q = (0, 1/21, 1/15)", "equivalent_wavevectors": 6, "frequency_cm-1": 13, "speed_km_per_s": 2.4, "lifetime_ps": 230, "percent_of_heat": 0.7}, {"branch": 3, "at": "q = (1/21, 1/21, 0)", "equivalent_wavevectors": 6, "frequency_cm-1": 41, "speed_km_per_s": 4.6, "lifetime_ps": 69, "percent_of_heat": 0.7}], "heat_capacity_weighted_anharmonic_linewidth_percent_of_frequency": 0.83, "cubic_forces_at_classical_thermal_displacements_percent_of_harmonic": 19, "four_phonon_percent_of_heat_carrying_phonons_scattering": 7, "tunnelling_percent_of_conductivity": 0}, "ground_state": {"method": "r²SCAN+rVV10", "program": "dft", "energy_above_hull_meV_per_atom": 11, "magnetic_order": "none"}, "notes_on_the_results": {"notes": ["The conductivity would be 14% higher without four-phonon scattering, and 29% lower in the relaxation-time approximation.", "Our own correction for the longest sound waves, which phono3py's mesh samples poorly, gives 3% of the conductivity.", "By the fitted force constants, the lowest optical mode at Γ is 208 cm⁻¹, moving the atoms mostly perpendicular to c, with 74% of its kinetic energy on Se and 20% on Pt; and the lowest mode of the waves that double the cell, at A, is 32 cm⁻¹, moving the atoms mostly perpendicular to c, with 68% of its kinetic energy on Pt and 24% on Se. Under 40 cm⁻¹ the fit can be off by tens of cm⁻¹, and can hide a weak instability. A mode can be low because its atoms are heavy, so these shares needn't show which atom is held most loosely.", "A separate calculation of its harmonic spectrum, by frozen waves, found no imaginary mode at its own wavevectors.", "The remaining notes are on the crystal's structure and ground state.", "In r²SCAN+rVV10, a gap as narrow as this crystal's is often half the real one, or less."]}, "run_times": {"this_property": ["Drawing of randomly displaced supercells: 1 s on 4 vCPUs (AMD EPYC).", "r²SCAN+rVV10 single point, 94 runs: from 6 s (18 atoms, 48 k-points) to 59 s (30 atoms, 90 k-points) on 16 vCPUs, summing to 23 min.", "r²SCAN+rVV10 single point, 6 runs (30 atoms): from 3 s (42 k-points) to 5 s (100 k-points) on one H100 GPU, summing to 22 s.", "r²SCAN+rVV10 single point, 32 runs: from 23 s (21 atoms, 48 k-points) to 3.4 min (21 atoms, 70 k-points) on 4 vCPUs, summing to 32 min.", "phono3py and FourPhonon, phonon Boltzmann transport with three-phonon scattering and randomly sampled four-phonon processes, after a fit of force constants to given forces (3 atoms, 6,615 three-phonon q-points): 9.1 min on 16 vCPUs (AMD EPYC).", "Together these used 11 vCPU-hours and 22 s of an H100."]}}